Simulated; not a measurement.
{"material": "amorphous Ti₈₆La₁₄ oxide", "nominal_atomic_percent": {"La": 4.78, "O": 65.87, "Ti": 29.35}, "how_its_cells_were_made": "The learned potential PET-MAD-S 1.6 cooled 6 melts of about 99 atoms (starting temperature 2800 to 3200 K) at 62 to 71 K/ps, with its pressure corrected to DFT's, to 45% of their starting temperature, and then to 300 K in a few ps. VASP, in r²SCAN+rVV10 without spin, then relaxed each glass's atoms and volume at 0 K. Springs kept the hot anions from pairing. So fast a quench leaves more disorder than a real glass has, and the composition may really crystallise or unmix.", "cell": "Number 1 of 6. One cell's values scatter about the glass's.", "atoms_in_the_cell": {"La": 4, "O": 64, "Ti": 29}, "structure": {"method": "A learned potential's quench, last relaxed in r²SCAN+rVV10 by our DFT code.", "cubic_cell_side_angstrom": 10.554, "positions_angstrom": {"La": [[1.33, 7.37, 4.21], [2.37, 4.04, 1.01], [0.08, 0.17, 10.14], [2.16, 1.02, 3.29]], "O": [[8.42, 0.5, 8.96], [9.12, 1.95, 0.49], [4.21, 5.77, 0.8], [0.83, 5.75, 2.35], [6.66, 6.5, 10.19], [4.22, 5.0, 3.64], [10.39, 2.65, 9.15], [4.04, 8.25, 10.36], [9.1, 6.96, 10.44], [6.11, 3.81, 1.44], [0.63, 2.99, 2.29], [6.73, 2.03, 9.81], [3.58, 2.13, 1.82], [7.99, 6.97, 5.16], [3.72, 10.39, 6.03], [5.1, 4.85, 8.97], [1.75, 4.0, 4.3], [5.55, 0.35, 7.98], [10.31, 0.5, 2.49], [0.54, 8.31, 2.07], [9.8, 5.45, 8.1], [10.26, 5.62, 4.95], [2.33, 4.09, 9.06], [10.12, 9.03, 4.51], [2.52, 10.4, 9.09], [3.12, 1.91, 7.48], [5.52, 5.8, 6.02], [2.14, 8.78, 7.34], [6.95, 8.95, 9.75], [8.99, 0.63, 5.41], [10.27, 7.74, 6.68], [6.62, 3.7, 4.6], [4.63, 10.19, 3.23], [7.77, 9.61, 3.49], [9.79, 2.94, 4.54], [3.89, 2.52, 5.02], [5.37, 3.06, 7.02], [8.94, 4.23, 2.47], [0.63, 5.35, 10.38], [8.87, 9.51, 0.88], [3.18, 6.67, 8.63], [8.66, 7.5, 2.43], [1.36, 1.44, 5.62], [3.32, 4.62, 6.63], [1.02, 8.13, 10.07], [7.69, 6.45, 7.54], [5.29, 7.6, 7.77], [4.34, 2.68, 9.93], [6.61, 5.91, 3.03], [1.73, 1.77, 0.12], [7.82, 4.16, 9.58], [3.78, 7.75, 2.84], [7.87, 9.1, 6.77], [8.66, 2.66, 7.22], [3.35, 7.4, 5.51], [0.17, 10.55, 7.37], [2.28, 9.45, 4.22], [7.72, 1.99, 2.94], [5.2, 0.06, 0.37], [5.84, 8.28, 4.88], [0.71, 3.58, 6.86], [6.14, 8.12, 1.83], [6.13, 0.82, 5.27], [2.82, 10.15, 1.31]], "Ti": [[4.02, 9.12, 4.61], [4.8, 6.68, 9.75], [3.41, 1.14, 0.31], [9.66, 9.26, 2.65], [4.47, 9.34, 1.59], [4.91, 1.3, 6.52], [6.01, 3.66, 10.22], [3.99, 6.45, 6.86], [9.49, 2.17, 2.15], [8.5, 2.33, 9.01], [5.03, 4.15, 5.28], [3.88, 3.46, 8.28], [2.53, 8.45, 9.14], [7.64, 8.12, 0.62], [9.58, 9.5, 6.26], [4.79, 6.25, 2.52], [0.55, 4.18, 8.65], [2.25, 3.15, 5.79], [7.18, 4.01, 2.9], [7.26, 7.64, 3.59], [0.07, 4.43, 3.52], [0.22, 6.85, 0.72], [9.35, 6.28, 6.41], [7.54, 0.68, 4.24], [8.18, 5.88, 9.19], [10.03, 2.14, 6.08], [6.52, 0.15, 9.45], [2.13, 0.04, 7.21], [6.65, 7.73, 6.5]]}}, "density": {"method": "The volume that VASP's r²SCAN+rVV10 gave after the learned potential's quench.", "known_error": "It was 4% from the measured density (root mean square) in 45 oxide glasses and dense films.", "g_per_cm3": 4.19}, "thermal_conductivity": {"method": "Calculated by the harmonic theory of Allen and Feldman, in r²SCAN+rVV10 without spin, by our plane-wave PAW DFT code. That relaxed the cell's atoms again at its volume, to 0.003 eV/Å, and found its force constants by perturbation theory, at 500 eV and Γ. They were interpolated to 4×4×4 wavevectors, with the long-ranged forces of the Born charges. A mode's diffusivity sums its couplings to the others by the heat flux, and we gave that sum's delta function a Gaussian's standard deviation of 1.2 meV, which is four spacings of the lower half of the modes. The modes have Bose–Einstein statistics, and the structure is frozen at every temperature. Anharmonicity, the long free paths of sound waves, any electrons' heat and a film's interfaces are left out.", "known_error": "It usually reads low, and it failed its check on films. For about 55 bulk oxide glasses at room temperature, it gave a median 0.8 of the measured value, and 0.65 to 1.1 for eight in ten. About a quarter of those were measured as diffusivities, which we multiplied by our own heat capacities. For 19 oxide and nitride films the median was 0.8 too, but that range was 0.5 to 1.6, and it predicted the changes between one laboratory's films no better than assuming none. In–Zn and In–Ga–Zn oxides read 0.45 to 0.75, and no oxide of Hf or Zr could be checked. Other temperatures are nearly unchecked, and the cold values can be much lower still, as Si₃N₄'s was at 100 K.", "at_300_k_w_per_m_k": 1.05, "along_x_y_and_z_at_300_k_w_per_m_k": [0.976, 1.04, 1.15], "by_temperature_w_per_m_k": {"100 K": 0.471, "150 K": 0.694, "200 K": 0.856, "250 K": 0.972, "300 K": 1.05, "400 K": 1.16, "500 K": 1.22, "600 K": 1.25}}, "dielectric_response": {"method": "Perturbation theory in r²SCAN+rVV10 by our DFT code, on a shifted 2×2×2 mesh, with the ions' part from the harmonic modes at Γ. One soft mode can dominate that part in a cell.", "known_error": "These weren't themselves checked against measurements. In 356 oxide cells both constants were a median 2% above those of a method in VASP, whose static constant erred by about 25% against measured oxides. That one was 1.6 to 1.8 times too high for five of nine films with much La or Zr, and only 0.4 to 0.6 of the four highest measured constants, those of Nb₂O₅, SrTa₂O₆, LaLuO₃ and a bismuth borate.", "electronic_dielectric_constant": 5.21, "static_dielectric_constant": 32.9, "mean_born_charges_e": {"La": 4.4, "O": -2.65, "Ti": 5.24}}, "run_times": ["r²SCAN+rVV10 relaxation, perturbation theory with a field and Allen–Feldman sums in our DFT code (97 atoms): 490 s on 16 vCPUs (AMD EPYC)."]}